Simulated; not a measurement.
{"formula": "Fr2RbEuF6", "space_group": "Fm-3m", "property": "effective masses", "method": {"name": "r²SCAN without spin–orbit coupling or phonons, as the bare bands' conductivity masses, averaged over each edge's carriers at 300 K", "program": "The DFT code and BoltzTraP2 26.3.1"}, "notes": ["The distance to the next band is the least at one k-point, among the states within 0.1 eV of the edge.", "A density-of-states mass is that of one band with both spins which would hold as many carriers.", "Spin–orbit coupling on its heavy atoms can change the masses markedly.", "The moments are held in their order, which a real crystal may have lost at 300 K. Another order, even of nearly the same energy, can halve or double a heavy mass.", "Values are capped at 50 mₑ. A heavier mass is only rough, and the interpolation's noise can make it far too light.", "The remaining notes are on the crystal's structure and ground state.", "Nearly all the compounds of Fr from which the hull is built are copies of like elements' compounds, so a missing competing phase is likelier than usual.", "r²SCAN puts Eu's filled 4f levels too high, which narrows the gap of a compound of divalent Eu or closes it, and its volume can be 5% too small. It also binds trivalent Eu too weakly, by about 0.6 eV for each Eu atom beyond its usual error, in our test against measurement.", "Beside the open 4f shell of trivalent Ce, Eu or Yb, the gap in r²SCAN usually opens at the 4f levels, and was 4 to 8 times too narrow in our tests on five oxides.", "With spin–orbit coupling a gap in r²SCAN is usually too narrow, so it needn't be nearer the real one than the gap without.", "r²SCAN can choose the wrong magnetic order, or give one to a crystal that really has none."], "caution": "Some of these results are doubtful; see the notes after them.", "values": {"electron_mass_mₑ": "over 50", "electron_density_of_states_mass_mₑ": 19, "effective_density_of_conduction_states_at_300_K_per_cm3": 2.1e+21, "conduction_bottom_at": "L", "distance_to_the_next_conduction_band_of_its_spin_eV": 3.63, "distance_to_the_conduction_bottom_of_the_other_spin_eV": 3.71, "hole_mass_mₑ": "over 50", "hole_density_of_states_mass_mₑ": 34, "effective_density_of_valence_states_at_300_K_per_cm3": 4.9e+21, "valence_top_at": "Γ", "distance_to_the_next_valence_band_of_its_spin_eV": 0.0, "distance_to_the_valence_top_of_the_other_spin_eV": 2.01}, "structure": {"cell": {"a": 9.804}, "sites": [["Fr", "8c", 0.25, 0.25, 0.25], ["Rb", "4a", 0, 0, 0], ["Eu", "4b", 0.5, 0.5, 0.5], ["F", "24e", 0.2734, 0, 0]], "relaxed_in": "r²SCAN", "starting_structure": "a guess, made by putting other elements into another crystal's structure, with its cell estimated from like compounds, by learned potentials and a fit to DFT's volumes"}, "ground_state": {"method": "r²SCAN", "program": "dft", "energy_above_hull_meV_per_atom": 0, "magnetic_order": "ferromagnetic", "kind_of_order_is_decided_in_this_method": false}, "notes_on_the_results": {"notes": ["Electrons, whose edge lies at L: 210 mₑ in all directions. Their density-of-states mass, that of one band with both spins which would hold as many carriers as all their valleys do, is 18.8 mₑ. At the edge's own wavevector, the next band of its spin lies 5.58 eV higher. Among the states within 0.1 eV of the edge, that vertical distance falls to about 3.63 eV. The other spin's edge lies about 3.71 eV higher.", "Holes, whose edge lies at Γ: 160 mₑ in all directions. Their density-of-states mass, that of one band with both spins which would hold as many carriers as all their valleys do, is 33.6 mₑ. Two bands of one spin meet at the edge, to within 5 meV. The other spin's edge lies about 2.01 eV lower.", "HSE06 puts the valence top at X, so the holes' masses may differ from these.", "The gap of these bands, 0.98 eV, is well under HSE06's, 5.28, so their edges may be other states than the real ones, or have other shapes.", "The remaining notes are on the crystal's structure and ground state.", "Its Eu has a moment of about 6 μB, which marks it as trivalent, or nearly so. The real trivalent ion has no moment in its ground state, since its orbital moment, which is left out here, cancels its spin. r²SCAN also puts its one empty majority-spin 4f level at or just above the Fermi level, which closes any real gap or makes it far too narrow.", "The magnetic order is undecided, since the lowest states are too close to rank with confidence.", "A distortion to a lower symmetry strains the crystal by up to 0.5% and shifts atoms by up to 0.08 Å, which is averaged out in the structure that is given."], "on_the_method": {"known_error": "We have no test on magnets or on bands as narrow as its electrons' and holes', whose masses depend strongly on the functional, and whose real carriers often hop as small polarons."}}, "run_times": {"this_property": ["r²SCAN single point with band energies, 4 runs (10 atoms, 196 k-points, spin-polarised): from 15 s (bands at 32 k-points) to 1.7 min (bands at 320 k-points) on 16 vCPUs, summing to 3.5 min.", "BoltzTraP2, band interpolation and Boltzmann transport (10 atoms, 4 bands, 32 irreducible k-points): 6 s on 4 vCPUs (Intel Xeon).", "Together these used 56 vCPU-minutes."]}}